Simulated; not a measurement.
{"formula": "LaNiO3", "space_group": "R-3c", "property": "magnetic ground state among collinear orders", "method": {"name": "r²SCAN+U (U = 2.4 eV on Ni)", "program": "dft", "known_error": "On oxides and halides with a U in our tests, it told rightly whether a magnet has a net moment or is an antiferromagnet in 158 of 184, missed measured ordered moments by 0.3 μB on average, and gave an order to 10 of 11 that really have none."}, "notes": ["The moments are spins alone, and a site's is that within a sphere whose radius is about 0.4 of its atom's shortest bond.", "The polarisation is averaged over about 0.1 eV."], "caution": "Some of these results are doubtful; see the notes after them.", "values": {"magnetic_order": "ferromagnetic", "kind_of_order_is_decided_in_this_method": true, "net_moment_μB_per_formula_unit": 1.0, "magnetisation_T": 0.2, "site_moments_μB": {"Ni": 1.19, "O": -0.08}, "spin_polarisation_at_fermi_level_percent": 100, "whole_band_gap_of_the_insulating_spin_eV": 2.62, "list_of_orders": [{"order": "parallel spins", "energy_meV_per_magnetic_atom": 0}, {"order": "spins opposed in 1/6 of the Ni–Ni pairs at 3.85 Å and 1/3 at 5.40 Å", "energy_meV_per_magnetic_atom": 39}, {"order": "spins opposed in 1/3 of the Ni–Ni pairs at 3.85 Å and 2/3 at 5.40 Å", "energy_meV_per_magnetic_atom": 119}, {"order": "spins opposed in half of the Ni–Ni pairs at 3.85 Å and 1/3 at 5.40 Å", "energy_meV_per_magnetic_atom": 127}, {"order": "spins opposed in all of the Ni–Ni pairs at 3.85 Å and none at 5.40 Å (0.9 μB on Ni)", "energy_meV_per_magnetic_atom": 437}]}, "structure": {"cell": {"a": 5.484, "c": 13.115}, "sites": [["La", "6a", 0, 0, 0.25], ["Ni", "6b", 0, 0, 0], ["O", "18e", 0.446, 0, 0.25]], "relaxed_in": "r²SCAN+U (U = 2.4 eV on Ni)", "starting_structure": "a measured one from the Crystallography Open Database"}, "measured": ["Measurements find no magnetic order, down to 4 K, by beta-detected NMR, on a single crystal (Karner et al., arXiv:1906.07878, 2019)."], "ground_state": {"method": "r²SCAN+U", "program": "dft", "energy_above_hull_meV_per_atom": 0}, "notes_on_the_results": {"notes": ["By their coarse meshes of k-points, the list's energies can be several meV off.", "The pairs that O bridges at over 140° are Ni–O–Ni at 3.85 Å (162°).", "This is the lowest state found from eight collinear starts. The list's distances and energies, per Ni, are from rougher runs with fewer k-points, on the structure relaxed from parallel spins. With the two compared states relaxed and with the full k-points, the best other state lies 36 meV per Ni higher. The best other state turns over less often than the simplest orders do, as with two layers up and two down. Against parallel spins, one of the simplest lies at +113 meV per Ni with the full k-points, and any that had only a rougher run may lie lower. The list leaves out further states, from +129 up.", "The Ni ions lie on a symmetry axis and, by a rough count from the net moment, may have their d level partly filled, and no run started from a Jahn–Teller distortion that alternates from ion to ion. So r²SCAN+U could have missed a gap that needs such a distortion, or an order of the orbitals or charges.", "The electrons with a U may settle in several states, and this is the lowest that a search found in this cell.", "It is a half-metal, with its gap in the minority spin.", "The crystal comes out as a metal with its U, which suits insulators: a U favours moments, and an order of charges or orbitals that would open a gap can be missed."]}}